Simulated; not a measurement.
{"formula": "Gd3Y13O24", "space_group": "C2", "property": "surface energy and band edges", "of": {"face": "(2 1 -1)", "terminations": ["3 O, with 3 O at 0.23 Å, 3 O at 0.39 Å, 3 O at 0.51 Å and GdY5 at 0.85 Å beneath it as cut", "3 O, with 3 O at 0.27 Å, 3 O at 0.39 Å, 3 O at 0.53 Å and Gd2Y4 at 0.87 Å beneath it as cut"]}, "method": {"name": "r²SCAN on a slab, with HSE06 for the band edges that are marked so", "program": "dft", "known_error": "Magnets with a gap are untested, and on ten faces of other crystals ionisation energies were on average 0.8 eV too low in r²SCAN and 0.4 eV off in HSE06, and up to 1.7 and 1.1 too low."}, "notes": ["The slab was started in the crystal's magnetic order, and no other was tried at the face.", "The band edges are the crystal's own, and leave out the face's states in the gap, which either side may hold.", "The moments are sizes, for each element's outermost atoms, however deep those lie. Each is within a sphere whose radius is about 0.4 of its atom's shortest bond, so a change in that bond at the face changes the value by that alone.", "The cut breaks 10.2 Y–O (2.25 to 2.34 Å) and 2.0 Gd–O (2.28 to 2.36 Å) bonds per nm², for the two new faces together.", "The slab's two sides differ, so its energy and stress are their means, and any pair of numbers is in the order of the terminations.", "The slab's atoms weren't shaken in DFT, so any distortion that orders the orbitals at the face may have been missed. In our tests with a U on six faces whose ions have a choice of orbitals, shaking lowered two surface energies, by 12 and 23%.", "The slab is bare and stoichiometric. A learned potential (PET-OMat, with Tb for Gd) chose its cut and starting positions, from which r²SCAN relaxed it, with its middle held. A reconstruction may have been missed.", "The remaining notes are on the crystal's structure and ground state.", "The gap in r²SCAN is typically 20 to 30% too narrow, by our tests.", "r²SCAN can choose the wrong magnetic order, or give one to a crystal that really has none."], "caution": "The crystal's structure or ground state is in some doubt; see the notes after the results.", "values": {"mean_surface_energy_J_per_m2": 1.05, "ionisation_energy_eV": [6.0, 6.0], "electron_affinity_eV": [1.61, 1.6], "ionisation_energy_hse06_eV": [6.77, 6.76], "electron_affinity_hse06_eV": [1.27, 1.26], "filled_surface_states_above_valence_top_eV": 0.45, "empty_surface_states_below_conduction_bottom_eV": 0.44, "mean_tensile_surface_stress_averaged_over_directions_N_per_m": 0.8, "outer_atoms_move_out_from_slab_middle_A": [{"O": -0.09}, {"O": -0.09}], "moment_within_spheres_of_topmost_atoms_μB": [{"Gd": 6.83}, {"Gd": 6.81}], "their_moment_within_spheres_in_the_crystal_μB": [{"Gd": 6.85}, {"Gd": 6.85}]}, "structure": {"cell": {"a": 15.044, "b": 10.648, "c": 10.641, "beta": 134.94}, "sites": [["Gd", "2a", 0, 0, 0], ["Gd", "4c", 0.2178, 0.5314, 0.968], ["Y", "2a", 0, 0.4981, 0], ["Y", "2b", 0, 0.064, 0.5], ["Y", "2b", 0, 0.5648, 0.5], ["Y", "4c", 0.0017, 0.2825, 0.253], ["Y", "4c", 0.0014, 0.7808, 0.251], ["Y", "4c", 0.2179, 0.0319, 0.4684], ["Y", "4c", 0.2495, 0.7822, 0.7164], ["Y", "4c", 0.2497, 0.281, 0.7818], ["O", "4c", 0.0979, 0.411, 0.7054], ["O", "4c", 0.0978, 0.6519, 0.99], ["O", "4c", 0.0983, 0.9116, 0.4887], ["O", "4c", 0.1, 0.1533, 0.2111], ["O", "4c", 0.1281, 0.1422, 0.7789], ["O", "4c", 0.1291, 0.9189, 0.9773], ["O", "4c", 0.1302, 0.423, 0.2818], ["O", "4c", 0.13, 0.6408, 0.4784], ["O", "4c", 0.1387, 0.3776, 0.0193], ["O", "4c", 0.1389, 0.6848, 0.7581], ["O", "4c", 0.1411, 0.1825, 0.5215], ["O", "4c", 0.1432, 0.8797, 0.2647]], "relaxed_in": "r²SCAN", "starting_structure": "a calculated one from the Materials Project", "slab": {"atoms": 240, "thickness_A": 18.4, "surface_cell": {"a": 15.05, "b": 15.06, "gamma": 60.0}}}, "ground_state": {"method": "r²SCAN", "program": "dft", "energy_above_hull_meV_per_atom": 1, "magnetic_order": "ferrimagnetic", "kind_of_order_is_decided_in_this_method": false}, "notes_on_the_results": {"notes": ["The remaining notes are on the crystal's structure and ground state.", "The magnetic order is undecided, since the lowest states are too close to rank with confidence."]}, "run_times": {"this_property": ["The learned potential PET-OMat, first guess at the structure, which DFT may not use (40 atoms): 10 s on 4 vCPUs (AMD EPYC).", "The learned potential PET-OMat, screening and relaxations of candidate slabs, 4 runs: from 57 s (at most 96 atoms, 1 face) to 2.9 min (at most 200 atoms, 7 faces) on 16 vCPUs, summing to 8.6 min.", "r²SCAN single point, 23 runs (spin-polarised): from 37 s (40 atoms, 32 k-points) to 8.5 min (240 atoms, 4 k-points, cell with vacuum) on 16 vCPUs (AMD EPYC), summing to 67 min.", "r²SCAN relaxation in a fixed cell, 9 runs (4 k-points, spin-polarised, cell with vacuum): from 90 s (80 atoms, 5 steps) to 6.4 min (160 atoms, 5 steps) on 16 vCPUs (AMD EPYC), summing to 23 min.", "r²SCAN relaxation in a fixed cell (240 atoms, 4 k-points, spin-polarised, cell with vacuum, 5 steps): 7.5 min on 32 vCPUs (AMD EPYC).", "r²SCAN single point with band energies, 7 runs (spin-polarised): from 18 s (40 atoms, 2×2×2 k-mesh, bands at 1 k-point) to 31 min (240 atoms, 4 k-points, bands at 14 k-points, cell with vacuum) on 16 vCPUs, summing to 60 min.", "HSE06 single point with band energies (40 atoms, 2×2×2 k-mesh, bands at 2 k-points, spin-polarised): 2.3 min on 16 vCPUs (AMD EPYC).", "HSE06 single point, 5 runs (spin-polarised, cell with vacuum): from 4.6 min (80 atoms, 4 k-points) to 5.3 min (160 atoms, 1 k-point) on 16 vCPUs (AMD EPYC), summing to 25 min.", "Together these used 54 vCPU-hours.", "These runs were for 5 cuts of its faces together."]}}